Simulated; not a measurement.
{"formula": "Ni9AlSn2", "space_group": "P4/mmm", "property": "Mössbauer parameters", "of": {"nucleus": "119Sn"}, "method": {"name": "r²SCAN", "program": "dft", "known_error": "In our tests its isomer shifts missed 27 measured ones by 0.12 mm/s on average, and its splittings were typically a quarter off, and too large for tin(II)."}, "notes": ["The parameters are for atoms at rest. Velocities are for the γ ray of 23.87 keV. The splitting has the sign of eQVzz, for the excited level's tabulated quadrupole moment Q of −132 mb (Stone, IAEA, INDC(NDS)-0833, 2021).", "The hyperfine field rests on the calculated magnetic order, leaves out its orbital and dipolar parts, and isn't given as a value. At Sb in Pd₂MnSb it was 15% too large (Phys. Rev. C 13, OSTI 7362589).", "The isomer shift is against CaSnO₃ or SnO₂, from the density at the nucleus by a straight line that is fitted to the measured shifts of 27 sites. How well it ranks similar crystals hasn't been tested.", "Spin–orbit coupling is left out, which can move the gradients at and beside Sn. In our tests it moved some heavy elements' by next to nothing, and Bi's in Bi₂Se₃ by over half.", "The gradients are those of the magnetic state, whose order, uneven filling of the orbitals or slight distortion can give a site a gradient or an asymmetry that the structure's symmetry forbids."], "caution": "The crystal's structure or ground state is in some doubt; see the notes after the results.", "structure": {"cell": {"a": 3.648, "c": 10.846}, "sites": [["Ni", "1a", 0, 0, 0], ["Ni", "2e", 0, 0.5, 0.5], ["Ni", "2g", 0, 0, 0.3289], ["Ni", "4i", 0, 0.5, 0.1546], ["Al", "1c", 0.5, 0.5, 0], ["Sn", "2h", 0.5, 0.5, 0.3276]], "relaxed_in": "r²SCAN", "starting_structure": "a calculated one from the Alexandria database"}, "values": {"sites": {"Sn": {"isomer_shift_mm_per_s": 1.42, "quadrupole_splitting_mm_per_s": -0.14, "Vzz_1e21_V_per_m2": 1.7, "asymmetry": 0, "Vzz_axis": "along c", "contact_hyperfine_field_T": null}}}, "ground_state": {"method": "r²SCAN", "program": "dft", "energy_above_hull_meV_per_atom": 11, "magnetic_order": "antiferromagnetic", "kind_of_order_is_decided_in_this_method": false}, "notes_on_the_results": {"notes": ["At Sn the calculation gives a contact hyperfine field of size 0.1 T.", "By Löwdin's projections, Sn's valence shell holds 1.47 s and 3.02 p electrons, of which the p orbital along the axis of Vzz holds 1.00 electrons, and the two across it 1.01 each on average. These counts move charge from anions to cations, so they compare only between sites with like neighbours, and to about 0.03 electron. In our tests an imbalance of under 0.2 electron followed the gradient poorly. In a few test crystals an s electron was worth about +3.6 mm/s of shift, and a p electron −0.4.", "The remaining notes are on the crystal's structure and ground state.", "The magnetic order is undecided, since the lowest states are too close to rank with confidence. DFT often gives a metal weak moments that the real one lacks, so this one's may not be real."]}, "run_times": {"this_property": ["r²SCAN single point with electric field gradients, 2 runs (24 atoms, spin-polarised): 62 s (392 k-points) and 87 s (676 k-points) on 16 vCPUs (AMD EPYC).", "r²SCAN single point (24 atoms, 392 k-points, spin-polarised): 73 s on 16 vCPUs (AMD EPYC).", "Together these used 59 vCPU-minutes."]}}